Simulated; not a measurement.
{"formula": "Pr2Zr2O7", "space_group": "Fd-3m", "property": "lattice thermal conductivity", "of": {"temperature_K": 300}, "method": {"name": "the phonons' Boltzmann equation with three-phonon, four-phonon and isotope scattering, and wave-like tunnelling between branches, on forces from r²SCAN", "program": "Our DFT code, phono3py 4.13 and FourPhonon 1.3, with our own scripts for the force constants", "known_error": "In our test of r²SCAN near 300 K on 7 crystals with such strongly damped phonons, it was typically a factor of 1.4 from the measured value, and mostly too low."}, "notes": ["The crystal is taken as perfectly ordered, and any mixing of its elements on one kind of site, as in a solid solution, would usually lower the conductivity, and greatly if their masses differ widely.", "The conductivity is a mean over directions, for the perfect lattice as it is at 0 K, whether or not that survives to this temperature.", "The force constants were fitted to the forces in 32 randomly displaced supercells, with Born charges found by perturbation theory in our DFT code with r²SCAN.", "The strongest bonds set the cubic forces' share, which says little of a loosely held atom.", "The carriers' medians are weighted by the heat that each mode carries, and that of the free path needn't be the product of the other two. These medians follow whichever modes still carry the heat, so more scattering can raise them.", "Branches are counted from the lowest at each wavevector.", "The phonons' mesh has 343 wavevectors, and a listed mode's share of the heat is that of all its equivalent wavevectors together. The modes nearest Γ also stand for the longer waves that the mesh misses, so their shares, and those of the lowest frequencies, depend on the mesh.", "Tunnelling between branches is in the conductivity, and is left out of the shares of the heat and of the medians.", "The 4f levels of Pr, which scatter phonons and hold heat in a real crystal, are left out.", "Wavevectors q are in the reciprocal axes of the conventional cell.", "Our tests of these vibrations against measurement had no crystal with a partly filled 4f shell in the core.", "The remaining notes are on the crystal's structure and ground state.", "Pr is calculated as trivalent, with its 4f electrons held in the core, so their moment and levels are left out. Its PAW file is pslibrary's, regenerated with an added f projector that was set by agreement with VASP.", "Pr's filled 4f level can really lie above the anions' bands, and narrow the gap greatly.", "The gap in r²SCAN is usually too narrow, unless a real 4f level lies inside it."], "caution": "Some of these results are doubtful; see the notes after them.", "values": {"conductivity_W_per_m_K": 1.9, "isotopically_pure_conductivity_W_per_m_K": 1.9, "conductivity_in_100_nm_grains_W_per_m_K": 1.5, "frequency_below_which_heat_is_carried_in_100_nm_grains_cm-1": {"50%": 59, "90%": 276}, "percent_of_heat_by_the_lowest_three_branches_in_100_nm_grains": 33, "lattice_thermal_diffusivity_mm2_per_s": 0.79, "isochoric_heat_capacity_MJ_per_m3_K": 2.35, "heat_carriers": {"median_free_path_nm": 28, "median_speed_km_per_s": 3.4, "median_lifetime_ps": 6.4, "percent_of_heat_capacity_that_carries_half_the_heat": 0.2}, "frequency_below_which_heat_is_carried_cm-1": {"50%": 52, "90%": 254}, "percent_of_heat_by_frequency_cm-1": {"0 to 50": 37, "50 to 100": 36, "100 to 150": 6, "150 to 200": 7, "200 to 250": 3, "250 to 300": 4, "300 to 350": 2, "over 350": 4}, "percent_of_heat_by_branch": {"1": 19, "2": 20, "3": 2, "4": 2, "5": 1, "6": 26, "7 to 66": 30}, "modes_that_carry_the_most_heat": [{"branch": 6, "at": "q = (1/7, 1/7, 1/7)", "equivalent_wavevectors": 8, "frequency_cm-1": 52, "speed_km_per_s": 6.5, "lifetime_ps": 7.6, "percent_of_heat": 13.9}, {"branch": 1, "at": "q = (1/7, 1/7, 1/7)", "equivalent_wavevectors": 8, "frequency_cm-1": 29, "speed_km_per_s": 3.4, "lifetime_ps": 25, "percent_of_heat": 13.0}, {"branch": 2, "at": "q = (1/7, 1/7, 1/7)", "equivalent_wavevectors": 8, "frequency_cm-1": 29, "speed_km_per_s": 3.4, "lifetime_ps": 25, "percent_of_heat": 13.0}, {"branch": 6, "at": "q = (2/7, 0, 0)", "equivalent_wavevectors": 6, "frequency_cm-1": 59, "speed_km_per_s": 6.1, "lifetime_ps": 7.8, "percent_of_heat": 8.8}, {"branch": 6, "at": "q = (2/7, 2/7, 0)", "equivalent_wavevectors": 12, "frequency_cm-1": 81, "speed_km_per_s": 5.5, "lifetime_ps": 2.1, "percent_of_heat": 3.2}, {"branch": 1, "at": "q = (2/7, 2/7, 0)", "equivalent_wavevectors": 12, "frequency_cm-1": 43, "speed_km_per_s": 2.6, "lifetime_ps": 8.5, "percent_of_heat": 3.0}, {"branch": 2, "at": "q = (2/7, 0, 0)", "equivalent_wavevectors": 6, "frequency_cm-1": 33, "speed_km_per_s": 3.4, "lifetime_ps": 8.1, "percent_of_heat": 2.9}, {"branch": 1, "at": "q = (2/7, 0, 0)", "equivalent_wavevectors": 6, "frequency_cm-1": 33, "speed_km_per_s": 3.4, "lifetime_ps": 8.1, "percent_of_heat": 2.9}], "heat_capacity_weighted_anharmonic_linewidth_percent_of_frequency": 6.9, "cubic_forces_at_classical_thermal_displacements_percent_of_harmonic": 14, "four_phonon_percent_of_heat_carrying_phonons_scattering": 15, "tunnelling_percent_of_conductivity": 30}, "measured": ["Measured: thermal conductivity 1.5 W/(m K)."], "structure": {"origin_choice": 2, "cell": {"a": 10.764}, "sites": [["Pr", "16c", 0, 0, 0], ["Zr", "16d", 0.5, 0.5, 0.5], ["O", "8a", 0.125, 0.125, 0.125], ["O", "48f", 0.4171, 0.125, 0.125]], "relaxed_in": "r²SCAN", "starting_structure": "a calculated one from the Materials Project"}, "ground_state": {"method": "r²SCAN", "program": "our DFT code", "energy_above_hull_meV_per_atom": 0, "magnetic_order_without_4f_moments": "none"}, "notes_on_the_results": {"notes": ["The conductivity would be 15% higher without four-phonon scattering, and unchanged in the relaxation-time approximation.", "Our own correction for the longest sound waves, which phono3py's mesh samples poorly, gives 16% of the conductivity.", "The grains' walls are taken to scatter every phonon. The conductivity in grains includes 0.57 W/(m K) of tunnelling, which was calculated again with the walls' scattering added to the modes' widths.", "Tunnelling isn't calculated again for the mean values without four-phonon scattering and with one isotope of each element, but is held at 0.57 W/(m K).", "By the fitted force constants, the lowest optical mode at Γ is 45 cm⁻¹, with 99% of its kinetic energy on Pr; and the lowest mode of the waves that double the cell, at L, is 48 cm⁻¹, moving the atoms mostly across the wavevector, with 100% of its kinetic energy on Pr. A mode can be low because its atoms are heavy, so these shares needn't show which atom is held most loosely.", "At 300 K its phonons are strongly damped. Heat then also shifts their frequencies, which is left out, and can change the value by a third or more.", "A separate calculation of its harmonic spectrum, by frozen waves, found no imaginary mode at its own wavevectors."]}, "run_times": {"this_property": ["Drawing of randomly displaced supercells: 1 s on 4 vCPUs (Intel Xeon).", "Our DFT code, r²SCAN single point, 24 runs: from 11 s (110 atoms, 2 k-points) to 43 s (110 atoms, 2×2×2 k-mesh) on 16 vCPUs, summing to 7.2 min.", "Our DFT code, r²SCAN single point, 12 runs: from 20 s to 33 s (both of those: 66 atoms, 4 k-points) on 4 vCPUs, summing to 5.3 min.", "Our DFT code, r²SCAN DFPT permittivity and Born charges with their ground state (22 atoms, 3×3×3 k-mesh, 4×4×4 k-mesh for the field's response in a reduced basis): 97 s on 16 vCPUs (AMD EPYC).", "phono3py and FourPhonon, phonon Boltzmann transport with three-phonon scattering and randomly sampled four-phonon processes, after a fit of force constants to given forces (22 atoms, 343 three-phonon q-points): 63 s on 16 vCPUs (AMD EPYC).", "Together these used 3.0 vCPU-hours."]}}